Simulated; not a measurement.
{"formula": "Sc3RhIn2", "space_group": "Cmmm", "property": "relaxed structure and formation energy", "method": {"name": "r²SCAN", "program": "dft", "known_error": "On alloys and other crystals with few anions or none in our tests, it missed measured formation enthalpies by 0.05 eV per atom and volumes by 1.5% on average. Its competing phases and elements may have used any of our builds. Put on one zero, their energies agreed within 0.13 meV per atom in nine of ten, but about one magnetic run in fifty ended in another state."}, "notes": ["The hull is built from a list of measured and predicted phases of these elements, in the same method. Most of those were relaxed by a learned potential and then loosely by DFT, which in a few left the potential's cell as it was.", "In our tests the cohesive energies of 22 transition metals missed by 0.4 eV per atom on average, and a compound carries its elements' errors in proportion.", "The states at the Fermi level are averaged over about 0.1 eV.", "A label such as Sc1 counts that element's sites, in the structure's order.", "The formation energy is relative to hcp Sc (ferromagnetic in r²SCAN, unlike the real metal; the moments lower that metal by about 40 meV per Sc atom), fcc Rh and tetragonal In.", "Our list of phases has no other structure of this formula, so none was compared."], "structure": {"cell": {"a": 4.814, "b": 14.63, "c": 6.972}, "sites": [["Sc", "4k", 0, 0, 0.2389], ["Sc", "8n", 0, 0.3246, 0.2183], ["Rh", "4i", 0, 0.1464, 0], ["In", "2b", 0.5, 0, 0], ["In", "2c", 0.5, 0, 0.5], ["In", "4j", 0, 0.1654, 0.5]], "relaxed_in": "r²SCAN", "before_relaxation": {"source": "a calculated one from the Alexandria database", "space_group": "Cmmm", "cell": {"a": 4.844, "b": 14.641, "c": 6.995}, "sites": [["Sc", "4k", 0, 0, 0.2384], ["Sc", "8n", 0, 0.3245, 0.2201], ["Rh", "4i", 0, 0.1499, 0], ["In", "2b", 0.5, 0, 0], ["In", "2c", 0.5, 0, 0.5], ["In", "4j", 0, 0.165, 0.5]]}}, "values": {"formation_energy_eV_per_atom": -0.67, "energy_above_hull_meV_per_atom": 62, "cohesive_energy_eV_per_atom": 4.39, "band_gap_eV": 0.0, "states_at_fermi_level_per_eV_per_atom": 0.57, "unenhanced_sommerfeld_coefficient_mJ_per_K2_per_mol_of_atoms": 1.34, "density_g_per_cm3": 6.32, "volume_Å3_per_atom": 20.46, "magnetic_order": "none", "dimensions_of_bonding": 3, "is_polar": false, "nearest_neighbours_Å": {"Sc–Rh": 2.71, "Sc–In": 2.93}, "neighbours": {"Sc1": "2 Rh at 2.71 Å, 6 In (2 at 2.93, 2 at 3.02 and 2 at 3.03 Å) and 6 Sc (1 at 3.33, 4 at 3.52 and 1 at 3.64 Å)", "Sc2": "3 Rh (2 at 2.88 and 1 at 3.02 Å), 5 In at 2.98 to 3.23 Å and 5 Sc (1 at 3.04, 2 at 3.25 and 2 at 3.52 Å)", "Rh": "8 Sc (2 at 2.71, 4 at 2.88 and 2 at 3.02 Å) and 4 In (2 at 3.22 and 2 at 3.50 Å)", "In1": "8 Sc (4 at 2.93 and 4 at 2.98 Å), 4 Rh at 3.22 Å and 2 In at 3.49 Å", "In2": "8 Sc (4 at 3.02 and 4 at 3.23 Å) and 6 In (4 at 3.41 and 2 at 3.49 Å)", "In3": "8 Sc (2 at 3.03, 2 at 3.05 and 4 at 3.11 Å), 4 In (2 at 3.41 and 2 at 3.45 Å) and 2 Rh at 3.50 Å"}, "shortest_distances_of_other_pairs_Å": {"Rh–Rh": 3.87}, "lowest_mixture_of_other_formulas": [{"formula": "Sc11Rh4In9", "space_group": "Cmmm", "share_of_atoms": 0.727, "formation_energy_eV_per_atom": -0.753, "structure_is_from": "Alexandria"}, {"formula": "Sc2In", "space_group": "P6_3/mmc", "share_of_atoms": 0.182, "formation_energy_eV_per_atom": -0.477, "structure_is_from": "the Materials Project"}, {"formula": "ScRh", "space_group": "Pm-3m", "share_of_atoms": 0.091, "formation_energy_eV_per_atom": -1.075, "structure_is_from": "the Materials Project"}], "energy_above_that_mixture_meV_per_atom": 62}, "notes_on_the_results": {"notes": ["DFT reaches this structure both by itself and after a learned potential has taken the relaxation's first steps. No distortion of lower symmetry was looked for, except any that an order of spins or orbitals brings, so the crystal may be unstable against one.", "No lower state came from starting with parallel or opposed spins."]}, "run_times": {"relaxation_and_ground_state": ["The learned potential PET-MAD, first guess at the structure, which DFT may not use (12 atoms): 10 s on 4 vCPUs (Intel Xeon).", "r²SCAN single point, 8 runs (12 atoms): from 9 s (144 k-points, light settings) to 33 s (144 k-points, spin-polarised, light settings) on 4 vCPUs (AMD EPYC), summing to 2.6 min.", "r²SCAN single point, 5 runs: from 12 s (12 atoms, 360 k-points) to 39 s (24 atoms, 72 k-points, spin-polarised, light settings) on 16 vCPUs, summing to 2.1 min.", "r²SCAN relaxation, 3 runs (12 atoms): from 10 s (160 k-points, 6 steps) to 25 s (144 k-points, 12 steps) on 16 vCPUs, summing to 51 s.", "r²SCAN relaxation (12 atoms, 72 k-points, 4 steps): 22 s on 4 vCPUs (AMD EPYC).", "r²SCAN single point with band energies (12 atoms, 192 k-points, bands at 190 k-points): 17 s on 16 vCPUs (AMD EPYC).", "Together these used 64 vCPU-minutes."]}}